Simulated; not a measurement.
{"formula": "GaAlSb2", "space_group": "I-42d", "property": "point defect", "of": {"defect": "interstitial Al"}, "method": {"name": "HSE06 supercell at one k-point, with the atoms held where r²SCAN+rVV10 left them after a search in PBEsol, and corrected for its size", "program": "VASP 6.6.1, with our DFT code for the band gap and the permittivities, and pydefect 0.10.1 for the correction", "known_error": "This sort of defect wasn't checked systematically, but donors' levels deeper than 0.1 eV were 0.3 eV from measured ones on average, and anion vacancies' 0.5 eV."}, "notes": ["Charges from +3 to −3 were calculated, in a supercell of 48 atoms whose images lie 11.5 Å apart. There, at one mean-value k-point, away from Γ, VASP relaxed 16 defect structures with PBEsol, and then, with r²SCAN+rVV10, the best at each charge that the defect held. A relaxation stops, often at its first step in the second functional, once it is predicted to gain under 4 meV more in the first or 8 meV in the second, and that gain is counted. One that runs out of steps may have up to 50 meV left. The size correction (after Kumagai and Oba) uses a static permittivity of 13.4 to 13.5 by axis.", "Only its likeliest places were calculated, so a lower one may have been missed. Only the nearest neighbours are listed, so longer bonds may be left out.", "A shallow level's depth isn't the hybrid's own, since the model takes its mass and permittivity from the study in r²SCAN.", "The remaining notes are on the crystal's structure and ground state.", "Without spin–orbit coupling, a narrow gap in r²SCAN+rVV10 of a compound of Sb, Te, Hg or Tl can be too wide as well as too narrow.", "With spin–orbit coupling a gap in r²SCAN+rVV10 is usually too narrow, so it needn't be nearer the real one than the gap without."], "values": {"host_band_gap_eV": 1.42, "stable_charges": [1, 0], "transition_levels": [{"charges": "+1/0", "above_valence_band_eV": 1.4, "below_conduction_band_eV": 0.01, "kind": "shallow donor"}]}, "structure": {"cell": {"a": 6.141, "c": 12.228}, "sites": [["Ga", "4a", 0, 0, 0], ["Al", "4b", 0, 0, 0.5], ["Sb", "8d", 0.2476, 0.25, 0.125]], "relaxed_in": "r²SCAN+rVV10", "starting_structure": "a calculated one from the Alexandria database"}, "ground_state": {"method": "r²SCAN+rVV10", "program": "our DFT code", "energy_above_hull_meV_per_atom": 3, "magnetic_order": "none"}, "notes_on_the_results": {"notes": ["VASP then ran HSE06 on four of the defect's structures and on the perfect cell, with the atoms held. Those are the states that were stable in r²SCAN or might become so, and the hybrid hasn't tested any other charge. The valence-band top is the perfect cell's highest level, moved by r²SCAN's step from its k-point to the true top, and the gap of 1.4 eV is HSE06's by our DFT code. These values leave out spin–orbit coupling, which narrows the ground state's gap by 0.21 eV.", "As the Fermi level rises through the gap, the defect's charge goes from +1 to 0. (+1/0) is shallow: no deeper state of its electron was found, and a hydrogen-like model with a calculated band mass of 0.2 free-electron masses binds it by roughly 0.015 eV. No negative state was found to be stable in the gap (though the crossing (+1/−1) lies only 0.21 eV inside the conduction band).", "Counting from the valence-band top, the study from r²SCAN+rVV10's energies, in the same gap, has (+1/0) shallow, about 0.015 eV from the conduction-band bottom by a hydrogen-like model.", "At a charge of +1, it has 2 Al at 2.79 Å, 2 Ga at 2.81 Å and 6 Sb at 3.00 to 3.16 Å."]}, "run_times": {"this_property": ["Our DFT code, r²SCAN single point, 2 runs (8 atoms): 7 s (36 k-points) and 7 s (200 k-points) on 4 vCPUs (AMD EPYC).", "Our DFT code, r²SCAN single point with band energies, 3 runs (8 atoms): from 7 s (75 k-points, bands at 4 k-points) to 10 s (36 k-points, bands at 49 k-points) on 4 vCPUs (AMD EPYC), summing to 25 s.", "Our DFT code, HSE06 single point with band energies (8 atoms, 75 k-points, bands at 5 k-points): 89 s on 16 vCPUs (AMD EPYC).", "Our DFT code, r²SCAN DFPT Γ-point phonons, permittivity and Born charges with their ground state (8 atoms, 5×5×5 k-mesh, 9×9×9 k-mesh for the density and further k-points of its own for the field's response): 80 s on 16 vCPUs (AMD EPYC).", "pydefect, finite-size charge corrections, 24 runs: 2 to 3 s each on 4 vCPUs, summing to 50 s.", "Its runs, timed or not, include those on the perfect crystal, and the semilocal search for the defect's structures."]}}